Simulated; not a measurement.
{"formula": "BiB3O6", "space_group": "Pca2_1", "property": "point defect", "of": {"defect": "F on O's site", "site": ["O", "4a", 0.2116, 0.3093, 0.5374]}, "method": {"name": "HSE06 supercell at one k-point, with the atoms held where r²SCAN left them after a search in PBEsol, and corrected for its size", "program": "VASP 6.6.1, with our DFT code for the band gap and the permittivities, and pydefect 0.10.1 for the correction"}, "notes": ["Only the nearest neighbours are listed, so longer bonds may be left out.", "In such a compound of Bi, HSE06's gap may be too wide as well as too narrow, and the levels' depths err with it.", "The remaining notes are on the crystal's structure and ground state.", "With spin–orbit coupling a gap in r²SCAN is usually too narrow, so it needn't be nearer the real one than the gap without."], "caution": "Some of these results are doubtful; see the notes after them.", "values": {"host_band_gap_eV": 5.37, "stable_charges": [1, 0], "further_charges_may_be_stable": true, "transition_levels": [{"charges": "+1/0", "above_valence_band_eV": 4.59, "below_conduction_band_eV": 0.78}]}, "structure": {"cell": {"a": 18.464, "b": 4.461, "c": 4.288}, "sites": [["Bi", "4a", 0.1622, 0.1548, 0], ["B", "4a", 0.0016, 0.8245, 0.0808], ["B", "4a", 0.0723, 0.6717, 0.5529], ["B", "4a", 0.2128, 0.634, 0.5298], ["O", "4a", 0.0181, 0.8722, 0.7263], ["O", "4a", 0.0602, 0.3617, 0.628], ["O", "4a", 0.0679, 0.7365, 0.2231], ["O", "4a", 0.1458, 0.7572, 0.6621], ["O", "4a", 0.2116, 0.3093, 0.5374], ["O", "4a", 0.2244, 0.7466, 0.2114]], "relaxed_in": "r²SCAN", "starting_structure": "a calculated one from the Materials Project"}, "ground_state": {"method": "r²SCAN", "program": "our DFT code", "energy_above_hull_meV_per_atom": 0, "magnetic_order": "none"}, "notes_on_the_results": {"notes": ["Charges from +1 to −1 were calculated, in a supercell of 160 atoms whose images lie 8.9 Å apart. There, at one mean-value k-point, away from Γ, VASP relaxed eleven defect structures with PBEsol, and then, with r²SCAN, the best at each charge that the defect held. A relaxation stops, often at its first step in the second functional, once it is predicted to gain under 4 meV more in the first or 8 meV in the second, and that gain is counted. One that runs out of steps may have up to 50 meV left. The size correction (after Kumagai and Oba) uses a static permittivity of 16 to 27 by axis. Of three sites it is on the one that is lowest at a charge of +1, by 0.61 and 1.18 eV in PBEsol. Its other charges were started only there, and on another site its levels may differ. Of the six sites that O has, only three were calculated.", "VASP then ran HSE06 on two of the defect's structures and on the perfect cell, with the atoms held. Those are the states that were stable in r²SCAN or might become so, and the hybrid hasn't tested any other charge. The valence-band top is the perfect cell's highest level, moved by r²SCAN's step from its k-point to the true top, and the gap of 5.4 eV is HSE06's by our DFT code. These values leave out spin–orbit coupling, which narrows the ground state's gap by 1.05 eV.", "As the Fermi level rises through the gap, the defect's charge goes from +1 to 0. (+1/0) lies 4.59 eV above the valence-band top and 0.78 eV below the conduction-band bottom. No negative state was found to be stable in the gap (but no starting structure put a second electron into the first one's distortion).", "Counting from the valence-band top, the study from r²SCAN's energies, in the same gap, has (+1/0) at 4.19 eV. That study's energy at a charge of 0 isn't plain r²SCAN's, whose self-interaction tends to spread a carrier. The trapped electron's energy is taken from its orbital, as calculated in the same structure without that carrier.", "At a charge of +1, it has 1 B at 1.51 Å, where O had 1 B at 1.45 Å. At a charge of 0, with one unpaired electron and 79% of the atoms' spin on one Bi, it has 1 B at 1.48 Å, where O had 1 B at 1.45 Å.", "With self-interaction taken out, the study in r²SCAN traps an electron 1.18 eV from the conduction-band bottom, at a charge of 0. Methods can differ by half an eV or more on such a carrier, even on one structure.", "At a charge of −1 the extra electrons spread widely from each of the search's usual starting structures that settled in PBEsol, whose conduction band lies too low. So three distorted starting structures were relaxed again at a k-point where that band lies 0.23 eV higher. None gave a settled structure with those electrons localised in the gap. A DX centre isn't ruled out.", "The remaining notes are on the crystal's structure and ground state.", "Without spin–orbit coupling, a wide gap in r²SCAN of an oxide of Bi is typically within about 10% of the measured edge of absorption."], "on_the_method": {"known_error": "Twenty donors' levels were 0.13 eV from measured ones on average, but the eight deeper than 0.1 eV were 0.3 off and the worst 1.2."}}, "run_times": {"this_property": ["Our DFT code, r²SCAN single point (40 atoms, 30 k-points): 19 s on 4 vCPUs (AMD EPYC).", "Our DFT code, HSE06 single point with band energies (40 atoms, 18 k-points, bands at 5 k-points): 3.0 min on 16 vCPUs (AMD EPYC).", "Our DFT code, r²SCAN single point with band energies (40 atoms, 50 k-points, bands at 4 k-points): 15 s on 16 vCPUs (AMD EPYC).", "Our DFT code, r²SCAN DFPT Γ-point phonons, permittivity and Born charges with their ground state (40 atoms, 30 k-points, further k-points of its own for the field's response): 2.3 min on 16 vCPUs (AMD EPYC).", "pydefect, finite-size charge corrections, 18 runs: 2 to 12 s each on 4 vCPUs (AMD EPYC), summing to 74 s.", "Its runs, timed or not, include those on the perfect crystal, and the semilocal search for the defect's structures."]}}